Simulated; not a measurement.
{"property": "how strain changes a point defect's energies", "host": "hcp Ti", "formula": "Ti", "defect": "Mn on a site of Ti", "symbol": "Mn_Ti", "method": "Plane-wave PAW DFT, in a supercell of 96 sites with 6×6×4 k-points, Methfessel–Paxton smearing of 0.2 eV and the defect's own symmetry, at 0 K and without vibrations, dispersion or spin–orbit coupling. It started on that site and was rattled and relaxed, and no other site was searched. PBEsol relaxed the atoms to 0.005 eV/Å without strain, and to 0.01 at each strain of the series. r²SCAN and RPBE each moved the atoms again, without strain. Each method has its own lattice and elastic constants, and its cutoff's middle is 390 eV in PBEsol, 570 eV in r²SCAN and 390 eV in RPBE. Each relaxed cell was searched for lower electronic states of that symmetry. A strained one starts from the unstrained structure and magnetic order, so another form may come lower under strain. Dipoles come from the stress less the perfect supercell's, averaged over the defect's own symmetry.", "known_error": "On about 4×4×4 k-points the main method (PBEsol, or RPBE in Fe, Co and Ni) missed 63 measured volumes of solutes and vacancies in elemental metals by just over 25% of their mean size on average, with every clear sign right, which narrowly fails a mark that was set beforehand. It was worst in iron and for both vacancies that were checked, whose contractions came out about twice the measured ones. No compound was checked. The series' departures from straight lines depend on the k-mesh, and are unsure.", "definitions": "Strain and stress are positive in tension. The conventional cell's a lies along x and its b in the plane of x and y, and tensors are listed as xx, yy, zz, yz, xz and xy. The elastic dipole is minus the formation energy's slope in the strain, with the atoms' chemical potentials fixed. The relaxation volume is that energy's slope in the pressure, where 1 Å³ is 6.24 meV/GPa. It's the crystal's change of volume at a fixed number of sites. An atom's listed neighbours are only its nearest, and may leave out bonds that are over about a tenth longer. Under biaxial strain the crystal is a film on the named plane with a free face, and under uniaxial stress a bar along the named direction with free sides, both by linear elasticity.", "notes": ["In this host the slopes under biaxial strain or uniaxial stress may depend on the k-mesh. In three of eight repeats on a finer k-mesh in non-cubic metals, a single defect's slope under biaxial strain or uniaxial stress moved by 12 to 17%, while its volume held."], "host_crystal": {"space_group": "P6_3/mmc", "a_b_c_Å": {"PBEsol": [2.901, 2.901, 4.589], "r²SCAN": [2.936, 2.936, 4.637], "RPBE": [2.967, 2.967, 4.695]}, "volume_per_atom_Å3": {"PBEsol": 16.72, "r²SCAN": 17.3, "RPBE": 17.89}, "bulk_modulus_GPa": {"PBEsol": 120, "r²SCAN": 118, "RPBE": 106}, "elastic_constants_in_PBEsol_GPa": {"C11": 178, "C12": 95, "C13": 82, "C33": 201, "C44": 41, "C66": 41}}, "structure_in_PBEsol": {"point_group_within_0.04_Å": "-6m2", "in_words": "One Mn has 12 Ti at 2.79 to 2.87 Å, and lies on a site of Ti, which in the perfect crystal has 12 neighbours at a mean 2.87 Å. The largest moments, in μB, are 2.79 on Mn.", "nearest_atoms_Å": ["Mn 0.00 0.00 0.00", "Ti 1.42 -0.82 2.26", "Ti 1.42 -0.82 -2.26", "Ti 0.00 1.64 2.26", "Ti -1.42 -0.82 2.26", "Ti 0.00 1.64 -2.26", "Ti -1.42 -0.82 -2.26", "Ti -1.47 2.47 0.00", "Ti -2.87 0.03 0.00", "Ti 1.41 -2.50 0.00", "Ti 2.87 0.03 0.00", "Ti -1.41 -2.50 0.00", "Ti 1.47 2.47 0.00"]}, "change_in_the_cell's_moment_μB": {"PBEsol": 3.4, "r²SCAN": 3.9, "RPBE": 3.7}, "guest's_moment_μB": {"PBEsol": 2.8, "r²SCAN": 3.6, "RPBE": 3.2}, "elastic_dipole_eV": {"PBEsol": [-3.6, -3.6, -3.9, 0.0, 0.0, 0.0], "r²SCAN": [-2.0, -2.0, -1.5, 0.0, 0.0, 0.0], "RPBE": [-2.7, -2.7, -2.6, 0.0, 0.0, 0.0]}, "relaxation_volume_Å3": {"PBEsol": -5.0, "r²SCAN": -2.5, "RPBE": -4.0}, "slopes_of_the_formation_energy": {"meV_per_%_of_biaxial_strain": {"(0 0 1)": {"PBEsol": 40, "r²SCAN": 28, "RPBE": 33}}, "meV_per_%_of_strain_under_uniaxial_stress": {"[1 0 0]": {"PBEsol": 11, "r²SCAN": 9, "RPBE": 10}}}, "agreement_of_the_methods": "Each of the defect's volumes and slopes has 3 methods. Of the 3 that aren't close to zero, they agree on every sign, and their range is a median 29% of the largest size.", "series_in_PBEsol": {"hydrostatic_pressure": {"volume_change_%": [-1.5, 0.0, 1.5], "pressure_GPa": [1.85, 0.0, -1.74], "defect": {"change_in_formation_energy_meV": [-57, 0, 54], "mean_distance_from_Mn_to_its_12_nearest_Ti_Å": [2.819, 2.833, 2.848]}}, "biaxial_strain_on_(0 0 1)": {"strain_%": [-2.0, -1.0, 0.0, 1.0, 2.0], "stress_GPa": [-4.26, -2.1, 0.0, 2.02, 3.93], "volume_change_per_unit_strain": 1.18, "defect": {"change_in_formation_energy_meV": [-92, -43, 0, 37, 65], "mean_distance_from_Mn_to_its_12_nearest_Ti_Å": [2.81, 2.822, 2.833, 2.843, 2.853]}}, "uniaxial_stress_along_[1 0 0]": {"strain_%": [-1.0, 0.0, 1.0], "stress_GPa": [-1.24, 0.0, 1.11], "volume_change_per_unit_strain": 0.34, "defect": {"change_in_formation_energy_meV": [-13, 0, 10], "mean_distance_from_Mn_to_its_12_nearest_Ti_Å": [2.83, 2.833, 2.836]}}}, "run_times": ["PBEsol relaxation, in the DFT code (96 atoms): 98 s on 32 vCPUs (AMD EPYC).", "PBEsol relaxation and search for lower states of the perfect supercell, in the DFT code (96 atoms): 93 s on 32 vCPUs (AMD EPYC).", "PBEsol relaxation and search for lower states, in the DFT code (96 atoms): 254 s on 32 vCPUs (AMD EPYC).", "PBEsol relaxations and searches for lower states under strain of the perfect supercell, in the DFT code, 3 runs (96 atoms): 123 to 207 s each on 32 vCPUs (AMD EPYC).", "PBEsol relaxations and searches for lower states under strain, in the DFT code, 3 runs (96 atoms): 488 to 1,304 s each on 32 vCPUs (AMD EPYC).", "r²SCAN relaxation and search for lower states of the perfect supercell, in the DFT code (96 atoms): 184 s on 32 vCPUs (Intel Xeon).", "r²SCAN relaxation and search for lower states, in the DFT code (96 atoms): 971 s on 32 vCPUs (Intel Xeon).", "RPBE relaxation and search for lower states of the perfect supercell, in the DFT code (96 atoms): 54 s on 32 vCPUs (AMD EPYC).", "RPBE relaxation and search for lower states, in the DFT code (96 atoms): 364 s on 32 vCPUs (Intel Xeon)."]}